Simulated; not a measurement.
{"formula": "Pb2LaF11", "space_group": "Ibam", "property": "Bader charges", "method": {"name": "r²SCAN, with Bader's analysis of the density", "program": "our DFT code", "known_error": "In our tests on over 100 crystals, our DFT code's and VASP's mean charges of an element differed by 0.01 e in the median, and by about 0.3 e at most, in perchlorates, where our DFT code's match a calculation with all the electrons."}, "notes": ["A Bader charge is not an oxidation state: in a salt it's usually smaller, and in an alloy it also counts how the atoms share the space.", "Our own script averages the atoms' charges, and gives any maximum of the density on a bond between two like atoms of a non-metal or metalloid to those atoms.", "The values leave out spin–orbit coupling.", "The remaining notes are on the crystal's structure and ground state.", "The gap of a halide in r²SCAN is typically 25 to 35% too narrow, by our tests."], "structure": {"cell": {"a": 7.981, "b": 10.299, "c": 11.155}, "sites": [["Pb", "8j", 0.1356, 0.3194, 0], ["La", "4a", 0, 0, 0.25], ["F", "4d", 0.5, 0, 0], ["F", "8j", 0.1298, 0.7152, 0], ["F", "16k", 0.0998, 0.1856, 0.1385], ["F", "16k", 0.2347, 0.074, 0.3702]], "relaxed_in": "r²SCAN", "starting_structure": "a calculated one from the Alexandria database"}, "values": {"mean_charges_e": {"Pb": 2.59, "La": 2.45, "F": -0.69}, "mean_basin_volumes_Å3": {"Pb": 12.4, "La": 17.8, "F": 15.3}}, "ground_state": {"method": "r²SCAN", "program": "our DFT code", "energy_above_hull_meV_per_atom": 13, "magnetic_order": "none"}, "notes_on_the_results": {"notes": ["The basins leave out 8% of the cell, where the density is under 0.001 electrons per bohr³."]}, "run_times": {"this_property": ["Our DFT code, r²SCAN single point with Bader charges (28 atoms, 96 k-points): 23 s on 16 vCPUs (Intel Xeon)."]}}